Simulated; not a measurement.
{"formula": "Li2Nb2OsIrGa2", "space_group": "P-4m2", "property": "Bader charges", "method": {"name": "r²SCAN, with Bader's analysis of the density", "program": "our DFT code", "known_error": "In our tests on over 100 crystals, our DFT code's and VASP's mean charges of an element differed by 0.01 e in the median, and by about 0.3 e at most, in perchlorates, where our DFT code's match a calculation with all the electrons."}, "notes": ["A Bader charge is not an oxidation state: in a salt it's usually smaller, and in an alloy it also counts how the atoms share the space.", "Our own script averages the atoms' charges, and gives any maximum of the density on a bond between two like atoms of a non-metal or metalloid to those atoms.", "Electrons between the atoms, as in an electride, count as an atom's unless the density has a maximum there.", "The values leave out spin–orbit coupling."], "structure": {"cell": {"a": 4.342, "c": 6.124}, "sites": [["Li", "1a", 0, 0, 0], ["Li", "1c", 0.5, 0.5, 0.5], ["Nb", "2g", 0, 0.5, 0.2491], ["Os", "1b", 0.5, 0.5, 0], ["Ir", "1d", 0, 0, 0.5], ["Ga", "2g", 0, 0.5, 0.7544]], "relaxed_in": "r²SCAN", "starting_structure": "a calculated one from the Open Quantum Materials Database"}, "values": {"mean_charges_e": {"Li": 0.83, "Nb": 1.09, "Os": -1.84, "Ir": -1.98, "Ga": -0.01}, "mean_basin_volumes_Å3": {"Li": 3.0, "Nb": 15.0, "Os": 24.1, "Ir": 24.7, "Ga": 15.3}}, "ground_state": {"method": "r²SCAN", "program": "our DFT code", "energy_above_hull_meV_per_atom": 0, "magnetic_order": "none"}, "run_times": {"this_property": ["Our DFT code, r²SCAN single point with Bader charges (8 atoms, 768 k-points): 65 s on 4 vCPUs (Intel Xeon)."]}}